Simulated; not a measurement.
{"material": "amorphous SiO₂/largely crystalline HfO₂ with an oxide layer of Tb", "family": "dipole layers between amorphous silica and largely crystalline hafnia", "design": {"dopant": "Tb", "codopant": null, "share": 50}, "added_cations_1e14_per_cm2": {"Tb": 7.26}, "method": "Learned potentials made this structure. NEP89 quenched the two films, and PET-MAD relaxed them, and then, with every mass set to 25 u, melted the middle of the stack at 5000 K, held it at 3200 K for 4.5 ps, cooled it to 1400 K in 9 ps and then to 100 K, and relaxed it. r²SCAN in our DFT code at 500 eV (PAW, Γ point, dipole correction) then relaxed it for up to 12 steps, towards 0.12 eV/Å. Atoms tagged 0 stayed where the potentials put them, and those tagged 2 moved as one body. The undoped stacks' and crystalline oxides' values were calculated beforehand in our DFT code, with the same PAW files. A threshold shift is the vacuum step of a blank, which is the same stack with a layer of HfO₂, less this stack's. The learned potential is poor for open 4f shells, so it melted Y in place of Tb, and only the DFT relaxation tells the two apart. There Tb is trivalent, with its 4f electrons held in the core, so their levels are left out of the gap.", "check_against_measurements": "This method missed its check: for six elements, differences between mean shifts were 0.32 V off, where 0.25 was allowed and predicting no change gives 0.44. That supports a large change's direction, and not its size. The other quantities are unchecked. No measured shift was compared for Tb.", "limits": "There is no silicon channel, gate metal or fixed charge, and the layer was put at the interface by hand. The potentials have no explicit long-range electrostatics. PET-MAD's energies favour large dipoles more than r²SCAN's do, so it probably exaggerates differences between layers. The slab's free faces can set its gap. The melt's height is fixed by an assumed volume for each oxide, which the added thickness mostly repeats.", "note": "This is one small glass. Its step scatters from glass to glass by 0.6 to 1.2 V, depending on the layer, so only the mean of many is a prediction. A state's shares are as our DFT code divides it among the atoms, and another division would give other shares.", "caution": "Some of these results are doubtful; see the notes after them.", "zero_of_the_shifts": "The blank only adds HfO₂ to HfO₂, which should shift nothing, yet its vacuum step lies 0.26 ± 0.05 V from that of the stack with no layer, for an unknown cause. So the zero of these shifts is unsure by about that much, and those from the blank were mostly more negative than the measured ones.", "threshold_shift_of_all_cells_V": {"mean": -0.387, "standard_error": 0.08, "cells": 128, "mean_from_the_stack_with_no_layer": -0.123}, "r2SCAN": {"vacuum_step_hafnia_less_silica_eV": -0.555, "slab_gap_eV": 4.163, "highest_filled_state_shares": {"O": 0.95, "Si": 0.0, "Hf": 0.05, "Tb": 0.0}, "lowest_empty_state_shares": {"O": 0.47, "Si": 0.01, "Hf": 0.44, "Tb": 0.07}, "threshold_shift_V": -0.413, "largest_force_left_eV_per_angstrom": 0.089, "dopants": {"Tb": {"effective_coordination_number": 5.09, "oxygen_bond_angstrom": 2.252, "share_of_its_oxygens_on_Si": 0.5, "share_of_its_oxygens_on_Hf": 0.5}}, "Si_O_Si_bridges": 42, "oxygens_on_one_Si": 12, "O_O_bonds": 0}, "structure_from_the_learned_potentials": {"cell_angstrom": [10.5, 10.5, 29.0], "elements": "O O O Si O O Si O O Si Si Si O O Si Si O Si O Si O Si Si Si O O Si O Si O O O Si Si O O Si O O Si O O Si O O O O O O O O O O Si O Si Si O O Si O O O O O O O O Si O O O O Hf Hf O O O O O O O O Hf Hf O O Hf O O O Hf O O O O Hf Hf O O O O Hf O Hf O O O Hf O Hf Hf O O O O O Hf Hf Hf O O O Hf Hf O O Hf O Hf O O O Hf O Hf O O O O Hf O Hf O Tb O O O Tb O O O Tb O Tb O Tb O Tb O Tb O O Tb", "tags": "01101111001111000100001000001101110101111011110100001100111001111000101021211221222121121211111111222211122221221211122112212211122222112112221111111111111111111111", "positions_angstrom": [[9.99, 1.163, 5.356], [6.865, 1.197, 10.922], [5.571, 9.602, 10.538], [6.334, 0.602, 7.146], [10.264, 8.432, 9.338], [1.436, 5.94, 15.94], [0.37, 6.268, 14.693], [10.374, 9.489, 12.024], [8.33, 4.993, 7.848], [7.31, 4.896, 9.112], [0.211, 1.81, 9.293], [4.454, 8.62, 9.913], [8.167, 9.41, 10.618], [4.943, 5.917, 13.195], [10.016, 8.405, 7.736], [2.273, 7.023, 6.966], [2.165, 5.665, 6.068], [8.539, 5.944, 11.49], [5.89, 4.426, 8.432], [10.462, 2.546, 6.145], [2.137, 4.033, 8.137], [7.879, 7.685, 5.922], [5.263, 4.871, 14.399], [8.198, 4.75, 6.231], [9.816, 9.944, 7.235], [5.176, 10.099, 6.594], [4.969, 8.501, 6.816], [7.59, 0.715, 6.127], [8.082, 2.322, 10.918], [7.613, 6.098, 10.134], [8.616, 7.689, 7.36], [7.708, 5.936, 12.84], [0.831, 4.964, 11.906], [9.665, 8.774, 10.803], [2.608, 6.528, 8.491], [7.631, 3.631, 10.107], [9.007, 10.452, 5.91], [5.814, 3.461, 13.781], [3.374, 4.289, 10.249], [6.927, 10.288, 10.096], [1.018, 2.983, 10.05], [3.49, 7.952, 6.371], [4.631, 7.466, 12.738], [9.697, 4.754, 11.706], [1.093, 0.494, 9.652], [8.187, 2.49, 12.516], [8.546, 9.016, 5.159], [3.328, 7.858, 13.68], [6.987, 0.029, 8.51], [0.841, 7.789, 7.015], [8.214, 6.169, 5.388], [1.482, 3.083, 5.784], [9.356, 7.33, 11.528], [2.455, 3.07, 10.842], [6.249, 7.796, 6.078], [5.566, 3.624, 7.033], [2.345, 5.17, 9.326], [1.802, 3.662, 12.239], [3.228, 1.682, 10.665], [2.477, 4.132, 6.552], [10.492, 2.224, 7.728], [9.287, 1.657, 10.062], [2.45, 10.288, 12.093], [3.16, 9.561, 9.659], [4.234, 7.505, 11.09], [5.664, 2.043, 7.346], [4.088, 3.887, 6.405], [4.992, 8.235, 8.404], [2.444, 0.206, 10.567], [6.736, 4.058, 5.984], [1.266, 5.649, 10.482], [9.41, 3.754, 5.801], [3.52, 0.5, 21.828], [0.785, 9.304, 17.484], [2.108, 5.756, 22.312], [2.219, 0.12, 18.049], [2.992, 1.997, 15.667], [8.728, 2.258, 23.792], [8.73, 9.254, 23.793], [7.579, 2.27, 20.213], [0.993, 0.507, 22.027], [6.244, 4.008, 22.028], [0.671, 9.258, 23.839], [9.596, 1.922, 16.744], [10.024, 0.506, 23.419], [2.714, 2.277, 20.162], [4.8, 9.122, 16.288], [2.109, 9.256, 22.313], [10.464, 7.804, 14.52], [8.729, 5.758, 23.794], [5.551, 1.061, 15.623], [8.573, 0.495, 19.631], [10.16, 0.068, 16.45], [7.39, 7.298, 18.278], [10.014, 5.532, 19.389], [2.227, 4.261, 17.939], [8.729, 3.955, 19.677], [3.439, 4.106, 19.698], [8.772, 7.501, 21.835], [3.479, 9.254, 23.786], [8.772, 0.502, 21.836], [0.67, 2.258, 23.84], [8.83, 7.655, 19.575], [7.669, 9.26, 20.196], [3.667, 7.626, 19.671], [6.245, 0.509, 22.027], [3.519, 4.004, 21.829], [0.991, 4.006, 22.024], [4.772, 7.506, 23.414], [2.282, 9.178, 20.26], [7.36, 9.258, 22.32], [2.107, 2.258, 22.312], [4.615, 1.079, 18.138], [5.918, 2.257, 23.841], [7.574, 5.723, 20.253], [4.74, 9.239, 19.598], [9.959, 9.528, 19.138], [4.772, 0.506, 23.413], [10.024, 4.006, 23.418], [2.285, 3.747, 15.999], [9.71, 2.339, 18.745], [0.994, 7.506, 22.026], [6.245, 7.508, 22.029], [3.46, 0.298, 19.686], [4.772, 4.006, 23.413], [5.919, 5.756, 23.841], [4.626, 6.783, 17.902], [6.04, 5.682, 18.797], [3.904, 4.87, 15.324], [7.359, 2.258, 22.319], [3.477, 2.255, 23.783], [3.479, 5.758, 23.784], [0.672, 5.756, 23.839], [10.024, 7.506, 23.418], [2.184, 5.797, 20.027], [1.094, 5.996, 18.246], [3.521, 7.502, 21.828], [7.608, 4.357, 18.03], [8.024, 2.574, 15.726], [8.769, 4.005, 21.836], [7.359, 5.757, 22.321], [5.918, 9.259, 23.84], [3.69, 0.315, 16.487], [10.096, 7.398, 17.7], [6.248, 2.435, 17.288], [0.412, 3.122, 15.935], [5.022, 3.888, 18.5], [4.738, 5.808, 20.257], [6.333, 1.274, 13.531], [2.206, 7.672, 18.034], [7.638, 10.329, 14.235], [9.567, 5.374, 15.025], [8.09, 4.064, 14.02], [1.044, 5.813, 13.268], [3.55, 7.412, 16.023], [6.53, 5.247, 15.399], [8.222, 6.269, 16.52], [2.154, 9.337, 15.794], [1.5, 9.158, 13.588], [7.689, 7.94, 15.48], [6.888, 9.745, 16.259], [7.704, 0.74, 17.822], [5.904, 8.396, 13.028], [8.051, 8.343, 13.446]]}, "structure_after_r2SCAN": {"cell_angstrom": [10.5, 10.5, 29.0], "elements": "O O O Si O O Si O O Si Si Si O O Si Si O Si O Si O Si Si Si O O Si O Si O O O Si Si O O Si O O Si O O Si O O O O O O O O O O Si O Si Si O O Si O O O O O O O O Si O O O O Hf Hf O O O O O O O O Hf Hf O O Hf O O O Hf O O O O Hf Hf O O O O Hf O Hf O O O Hf O Hf Hf O O O O O Hf Hf Hf O O O Hf Hf O O Hf O Hf O O O Hf O Hf O O O O Hf O Hf O Tb O O O Tb O O O Tb O Tb O Tb O Tb O Tb O O Tb", "tags": "01101111001111000100001000001101110101111011110100001100111001111000101021211221222121121211111111222211122221221211122112212211122222112112221111111111111111111111", "positions_angstrom": [[9.99, 1.163, 5.356], [6.806, 1.22, 10.865], [5.426, 9.708, 10.489], [6.334, 0.602, 7.146], [10.226, 8.478, 9.332], [1.238, 6.077, 15.779], [0.184, 6.39, 14.536], [10.198, 9.671, 11.939], [8.33, 4.993, 7.848], [7.31, 4.896, 9.112], [0.157, 1.82, 9.281], [4.363, 8.681, 9.843], [8.008, 9.332, 10.606], [4.797, 6.028, 13.048], [10.016, 8.405, 7.736], [2.273, 7.023, 6.966], [2.165, 5.665, 6.068], [8.49, 6.037, 11.441], [5.89, 4.426, 8.432], [10.462, 2.546, 6.145], [2.137, 4.033, 8.137], [7.879, 7.685, 5.922], [5.088, 4.956, 14.23], [8.198, 4.75, 6.231], [9.816, 9.944, 7.235], [5.176, 10.099, 6.594], [4.969, 8.501, 6.816], [7.59, 0.715, 6.127], [8.045, 2.31, 10.885], [7.6, 6.145, 10.067], [8.616, 7.689, 7.36], [7.574, 6.072, 12.726], [0.731, 5.007, 11.856], [9.569, 8.833, 10.764], [2.608, 6.528, 8.491], [7.627, 3.646, 10.102], [9.007, 10.452, 5.91], [5.652, 3.572, 13.562], [3.301, 4.318, 10.284], [6.834, 10.295, 10.082], [0.933, 2.998, 10.057], [3.49, 7.952, 6.371], [4.46, 7.572, 12.629], [9.594, 4.802, 11.692], [1.044, 0.51, 9.577], [8.146, 2.476, 12.47], [8.546, 9.016, 5.159], [3.135, 7.942, 13.534], [6.987, 0.029, 8.51], [0.841, 7.789, 7.015], [8.214, 6.169, 5.388], [1.482, 3.083, 5.784], [9.377, 7.376, 11.488], [2.368, 3.095, 10.85], [6.249, 7.796, 6.078], [5.566, 3.624, 7.033], [2.307, 5.179, 9.319], [1.691, 3.702, 12.233], [3.154, 1.72, 10.625], [2.477, 4.132, 6.552], [10.492, 2.224, 7.728], [9.226, 1.627, 10.014], [2.42, 10.243, 11.941], [3.107, 9.634, 9.474], [4.088, 7.569, 10.984], [5.664, 2.043, 7.346], [4.088, 3.887, 6.405], [4.992, 8.235, 8.404], [2.405, 0.233, 10.447], [6.736, 4.058, 5.984], [1.166, 5.647, 10.412], [9.41, 3.754, 5.801], [3.269, 0.691, 21.572], [0.578, 9.457, 17.328], [1.857, 5.947, 22.057], [1.981, 0.334, 17.819], [2.777, 2.122, 15.407], [8.477, 2.449, 23.537], [8.479, 9.445, 23.538], [7.311, 2.445, 19.953], [0.742, 0.698, 21.772], [5.993, 4.199, 21.772], [0.42, 9.448, 23.584], [9.374, 1.996, 16.516], [9.773, 0.697, 23.164], [2.456, 2.462, 19.916], [4.557, 9.266, 16.091], [1.858, 9.447, 22.057], [10.249, 7.911, 14.355], [8.478, 5.949, 23.539], [5.331, 1.173, 15.443], [8.351, 0.684, 19.406], [9.958, 0.157, 16.22], [7.151, 7.506, 18.045], [9.8, 5.583, 19.06], [2.014, 4.395, 17.695], [8.491, 4.107, 19.431], [3.199, 4.275, 19.452], [8.521, 7.692, 21.58], [3.228, 9.445, 23.53], [8.521, 0.693, 21.581], [0.419, 2.448, 23.585], [8.566, 7.865, 19.346], [7.421, 9.454, 19.942], [3.434, 7.812, 19.435], [5.994, 0.7, 21.772], [3.268, 4.195, 21.574], [0.74, 4.197, 21.769], [4.521, 7.697, 23.159], [2.026, 9.364, 19.99], [7.109, 9.449, 22.065], [1.856, 2.449, 22.056], [4.387, 1.252, 17.926], [5.667, 2.448, 23.585], [7.367, 5.923, 19.997], [4.495, 9.421, 19.36], [9.729, 9.729, 18.934], [4.52, 0.697, 23.157], [9.773, 4.197, 23.163], [2.054, 3.852, 15.763], [9.477, 2.482, 18.505], [0.742, 7.697, 21.771], [5.994, 7.699, 21.774], [3.213, 0.492, 19.448], [4.521, 4.197, 23.158], [5.668, 5.947, 23.586], [4.409, 6.945, 17.687], [5.798, 5.846, 18.584], [3.706, 4.935, 15.116], [7.108, 2.449, 22.064], [3.226, 2.446, 23.527], [3.228, 5.949, 23.529], [0.421, 5.946, 23.584], [9.773, 7.697, 23.163], [1.948, 5.976, 19.784], [0.889, 6.141, 18.013], [3.27, 7.693, 21.572], [7.358, 4.513, 17.809], [7.8, 2.675, 15.528], [8.518, 4.196, 21.581], [7.108, 5.948, 22.066], [5.667, 9.45, 23.585], [3.47, 0.464, 16.283], [9.886, 7.581, 17.546], [6.037, 2.583, 17.094], [0.186, 3.198, 15.684], [4.789, 4.057, 18.29], [4.506, 5.989, 20.039], [6.172, 1.36, 13.422], [1.995, 7.837, 17.802], [7.477, 10.426, 14.162], [9.407, 5.473, 14.862], [7.94, 4.147, 13.859], [0.946, 5.918, 13.165], [3.328, 7.53, 15.837], [6.332, 5.304, 15.256], [8.046, 6.345, 16.371], [1.95, 9.478, 15.627], [1.322, 9.286, 13.476], [7.445, 7.996, 15.308], [6.655, 9.799, 16.154], [7.504, 0.88, 17.591], [5.705, 8.532, 12.916], [7.879, 8.467, 13.315]]}, "notes_on_the_results": {"known_limit": "Where our DFT code holds a lanthanide's 4f shell in the core, it uses pslibrary's PAW files with an added f projector. That projector was set by agreement with VASP, so a repeat in VASP isn't wholly independent. "}, "run_times": ["melt and quench of 2 cells with the learned potential PET-MAD, 64 runs (164 atoms): 2,140 to 5,360 s each on 4 vCPUs (AMD EPYC, Intel Xeon).", "r²SCAN relaxation in our DFT code, 128 runs (164 atoms): 125 to 1,209 s each on 16 vCPUs (AMD EPYC, Intel Xeon).", "HSE06 single point in our DFT code, 4 runs (164 atoms): 485 to 1,834 s each on 16 vCPUs (AMD EPYC, Intel Xeon)."]}